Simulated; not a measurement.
{"formula": "Tm2MgSe4", "space_group": "Fd-3m", "property": "surface energy and band edges", "of": {"face": "(1 1 0)", "terminations": ["half a plane of Se, with Tm at 0.08 Å beneath it as cut", "half a plane of Se, with TmMgSe2 at 1.94 Å beneath it as cut"]}, "method": {"name": "r²SCAN+rVV10 on a slab", "program": "our DFT code"}, "notes": ["The cut leaves half of one plane on each side, and a face that ends in a whole plane can have very different values.", "The cut breaks 7.6 Tm–Se (2.81 Å) and 3.2 Mg–Se (2.58 Å) bonds per nm², for the two new faces together.", "The slab's two sides differ, so its energy and stress are their means, and any pair of numbers is in the order of the terminations.", "The slab is bare and stoichiometric. A learned potential (PET-OMat) chose its cut.", "The remaining notes are on the crystal's structure and ground state.", "Tm is calculated as trivalent, with its 4f electrons held in the core, so their moment and levels are left out. Its PAW file is pslibrary's, regenerated with an added f projector that was set by agreement with VASP.", "Tm's empty 4f level may really lie below the conduction band, and narrow the gap.", "The gap in r²SCAN+rVV10 is typically 20 to 30% too narrow, by our tests."], "caution": "Some of these results are doubtful; see the notes after them.", "values": {"mean_surface_energy_J_per_m2": null, "ionisation_energy_eV": null, "electron_affinity_eV": null}, "structure": {"origin_choice": 2, "cell": {"a": 11.449}, "sites": [["Tm", "16c", 0, 0, 0], ["Mg", "8b", 0.375, 0.375, 0.375], ["Se", "32e", 0.2449, 0.2449, 0.2449]], "relaxed_in": "r²SCAN+rVV10", "starting_structure": "a calculated one from the Materials Project", "slab": {"atoms": 70, "thickness_A": 20.2, "surface_cell": {"a": 8.1, "b": 11.45, "gamma": 90.0}}}, "ground_state": {"method": "r²SCAN+rVV10", "program": "our DFT code", "energy_above_hull_meV_per_atom": 1, "magnetic_order_without_4f_moments": "none"}, "notes_on_the_results": {"notes": ["As cut, the slab has an electric field inside, from a polar cut or from charge that passes between its sides, and it wasn't relaxed. Another termination of this face needn't have one. Such a field tilts a slab's levels, and makes its energy depend on its thickness. So its figures are unreliable, and none is given as a value.", "The remaining notes are on the crystal's structure and ground state.", "Learned potentials relaxed some other structures of this formula and put them higher, and DFT didn't calculate them, so one may still be lower."], "on_the_method": {"known_error": "None applies, since it gives no value."}}, "run_times": {"this_property": ["The learned potential PET-OMat, first guess at the structure, which DFT may not use (14 atoms): 7 s on 4 vCPUs (Intel Xeon).", "The learned potential PET-OMat, screening and relaxations of candidate slabs, 3 runs (at most 128 atoms): from 66 s (1 face) to 3.9 min (8 faces) on 16 vCPUs (AMD EPYC), summing to 6.5 min.", "Our DFT code, r²SCAN+rVV10 single point, 17 runs: from 16 s (42 atoms, 4 k-points, cell with vacuum) to 9.2 min (70 atoms, 35 k-points, cell with vacuum) on 16 vCPUs (Intel Xeon), summing to 42 min.", "Our DFT code, r²SCAN+rVV10 single point, 3 runs: from 13 s (14 atoms, 36 k-points) to 59 s (28 atoms, 24 k-points) on 4 vCPUs (Intel Xeon), summing to 1.9 min.", "Our DFT code, r²SCAN+rVV10 relaxation in a fixed cell, 6 runs (cell with vacuum): from 37 s (42 atoms, 4 k-points, 6 steps) to 3.9 min (84 atoms, 4 k-points, 9 steps) on 16 vCPUs (Intel Xeon), summing to 11 min.", "Our DFT code, r²SCAN+rVV10 single point with band energies, 3 runs (6 k-points, cell with vacuum): from 2.1 min (70 atoms, bands at 14 k-points) to 6.4 min (84 atoms, bands at 17 k-points) on 16 vCPUs (Intel Xeon), summing to 12 min.", "Our DFT code, r²SCAN+rVV10 single point with band energies (14 atoms, 3×3×3 k-mesh, bands at 1 k-point): 8 s on 4 vCPUs (Intel Xeon).", "Our DFT code, HSE06 single point, 3 runs: from 20 s (14 atoms, 3×3×3 k-mesh) to 1.8 h (42 atoms, 4 k-points, cell with vacuum) on 16 vCPUs (Intel Xeon), summing to 2.8 h.", "Our DFT code, HSE06 single point (56 atoms, 2 k-points, cell with vacuum): 28 min on 32 vCPUs (Intel Xeon).", "Together these used 78 vCPU-hours.", "These runs were for 5 cuts of its faces together."]}}